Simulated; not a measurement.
{"formula": "MgTaVO6", "space_group": "P4_2nm", "property": "relaxed structure and formation energy", "method": {"name": "r²SCAN", "program": "dft", "known_error": "On oxides and halides in our tests, it missed measured formation enthalpies by 0.07 eV per atom and volumes by 1% on average. Its competing phases and elements may have used any of our builds. Put on one zero, their energies agreed within 0.13 meV per atom in nine of ten, but about one magnetic run in fifty ended in another state."}, "notes": ["A learned potential took the relaxation's first steps, and DFT finished it. No distortion of lower symmetry was looked for, except any that an order of spins or orbitals brings, so the crystal may be unstable against one.", "The values with spin–orbit coupling rest on a further run, with no atom moved. All the others leave it out.", "The hull is built from a list of measured and predicted phases of these elements, in the same method. Most of those were relaxed by a learned potential and then loosely by DFT, which in a few left the potential's cell as it was.", "In our tests the cohesive energies of 22 transition metals missed by 0.4 eV per atom on average, and a compound carries its elements' errors in proportion.", "A label such as O1 counts that element's sites, in the structure's order.", "The formation energy is relative to hcp Mg, bcc Ta, bcc V and O₂ molecules.", "Our list of phases has no other structure of this formula, so none was compared.", "The gap in r²SCAN is typically 20 to 30% too narrow, by our tests."], "values": {"formation_energy_eV_per_atom": -2.819, "energy_above_hull_meV_per_atom": 96, "cohesive_energy_eV_per_atom": 6.31, "band_gap_eV": 1.34, "gap_is_direct": true, "least_direct_gap_eV": 1.34, "density_g_per_cm3": 6.11, "volume_Å3_per_atom": 10.63, "magnetic_order": "none", "formation_energy_with_spin_orbit_eV_per_atom": -2.817, "band_gap_with_spin_orbit_eV": 1.33, "least_direct_gap_with_spin_orbit_eV": 1.35, "dimensions_of_bonding": 3, "is_polar": true, "nearest_neighbours_Å": {"V–O": 1.85, "Ta–O": 1.94, "Mg–O": 2.05}, "neighbours": {"Mg": "6 O (2 at 2.05, 2 at 2.06 and 2 at 2.11 Å) [MgO₆ octahedron, angles 79 to 100°]", "Ta": "6 O (2 at 1.94, 2 at 1.98 and 2 at 2.02 Å) [TaO₆ octahedron, angles 75 to 97°]", "V": "6 O (2 at 1.85, 2 at 1.88 and 2 at 1.90 Å) [VO₆ octahedron, angles 83 to 95°]", "O1": "1 V at 1.85 Å, 1 Ta at 2.02 Å and 1 Mg at 2.06 Å", "O2": "1 V at 1.88 Å, 1 Ta at 1.98 Å and 1 Mg at 2.05 Å", "O3": "1 V at 1.90 Å, 1 Ta at 1.94 Å and 1 Mg at 2.11 Å"}, "shortest_distances_of_other_pairs_Å": {"Mg–V": 2.95, "Mg–Ta": 2.96, "Ta–V": 2.99}, "lowest_mixture_of_other_formulas": [{"formula": "Mg2V2O7", "space_group": "P2_1/c", "share_of_atoms": 0.407, "formation_energy_eV_per_atom": -2.782, "structure_is_from": "the Materials Project"}, {"formula": "MgTa2O6", "space_group": "Pbcn", "share_of_atoms": 0.333, "formation_energy_eV_per_atom": -3.141, "structure_is_by_analogy": true}, {"formula": "TaVO5", "space_group": "Pnma", "share_of_atoms": 0.259, "formation_energy_eV_per_atom": -2.834, "structure_is_from": "the Materials Project"}], "energy_above_that_mixture_meV_per_atom": 96}, "structure": {"cell": {"a": 4.637, "c": 8.896}, "sites": [["Mg", "2a", 0, 0, 0], ["Ta", "2a", 0, 0, 0.3328], ["V", "2a", 0, 0, 0.6686], ["O", "4c", 0.1866, 0.1866, 0.513], ["O", "4c", 0.1978, 0.1978, 0.8217], ["O", "4c", 0.2109, 0.2109, 0.1792]], "relaxed_in": "r²SCAN", "before_relaxation": {"source": "a calculated one from the Alexandria database", "space_group": "P4_2nm", "cell": {"a": 4.699, "c": 9.006}, "sites": [["Mg", "2a", 0, 0, 0], ["Ta", "2a", 0, 0, 0.3325], ["V", "2a", 0, 0, 0.6691], ["O", "4c", 0.1865, 0.1865, 0.5108], ["O", "4c", 0.1981, 0.1981, 0.8214], ["O", "4c", 0.2099, 0.2099, 0.1791]]}}, "notes_on_the_results": {"notes": ["Through its 6 O, Mg shares edges with 1 Ta and 1 V, and corners with 4 Ta and 4 V. Through its 6 O, Ta shares edges with 1 Mg and 1 V, and corners with 4 Mg and 4 V. Through its 6 O, V shares edges with 1 Mg and 1 Ta, and corners with 4 Mg and 4 Ta.", "The MgTa₂O₆ in the mixture lies 6 meV per atom below a measured form, which is in space group P4_2/mnm (COD 2002433).", "No moments survive from a start with parallel spins.", "The band gap is direct, at Γ. The conduction bands are as low at a point near k = (0.24, 0, 0), to within 0.01 eV. Here k is in the reciprocal axes of the conventional cell."]}, "run_times": {"relaxation_and_ground_state": ["The learned potential PET-OMat, first guess at the structure, which DFT may not use (18 atoms): 11 s on 4 vCPUs (AMD EPYC).", "r²SCAN single point, 3 runs (18 atoms): from 9 s (36 k-points) to 19 s (192 k-points) on 4 vCPUs (AMD EPYC), summing to 43 s.", "r²SCAN relaxation (18 atoms, 75 k-points, 8 steps): 22 s on 4 vCPUs (AMD EPYC).", "r²SCAN single point with band energies (18 atoms, 75 k-points, bands at 59 k-points): 9 s on 16 vCPUs (AMD EPYC).", "r²SCAN single point with band energies (18 atoms, 75 k-points, bands at 10 k-points): 11 s on 4 vCPUs (AMD EPYC).", "r²SCAN+SOC single point with band energies (18 atoms, 36 k-points, bands at 11 k-points): 10 s on 16 vCPUs (AMD EPYC).", "Together these used 11 vCPU-minutes."]}}